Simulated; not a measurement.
{"formula": "C24H16Cl2CuN2O4", "space_group": "P-1", "property": "effective masses", "method": {"name": "r²SCAN+rVV10 without spin–orbit coupling or phonons, as the bare bands' conductivity masses, averaged over each edge's carriers at 300 K", "program": "The DFT code and BoltzTraP2 26.3.1", "known_error": "We have no test on magnets or on bands as narrow as its holes', whose masses depend strongly on the functional, and whose real carriers often hop as small polarons."}, "notes": ["A carrier's mass is the harmonic mean over directions.", "The distance to the next band is the least at one k-point, among the states within 0.1 eV of the edge.", "A density-of-states mass is that of one band with both spins which would hold as many carriers.", "The moments are held in their order, which a real crystal may have lost at 300 K. Another order, even of nearly the same energy, can halve or double a heavy mass.", "Values are capped at 50 mₑ. A heavier mass is only rough, and the interpolation's noise can make it far too light.", "Coordinates of k are in the reciprocal axes of the conventional cell.", "The remaining notes are on the crystal's structure and ground state.", "r²SCAN binds monovalent Cu in oxides too weakly against divalent Cu and the metal, by about 0.1 eV for each Cu atom in our test against measurement. So it makes Cu₂O unstable against CuO and Cu, though the real one is stable.", "Without a U, the gap in r²SCAN+rVV10 of a compound with moments on an open d shell can be several times too narrow.", "r²SCAN+rVV10 can choose the wrong magnetic order, or give one to a crystal that really has none."], "caution": "Some of these results are doubtful; see the notes after them.", "values": {"electron_mass_mₑ": 1.9, "electron_masses_by_direction_mₑ": {"at 15° from b": 0.81, "at 15° from the normal to the bc plane": 2.7, "normal to the ab plane": "over 50"}, "electron_density_of_states_mass_mₑ": 2.3, "effective_density_of_conduction_states_at_300_K_per_cm3": 8.6e+19, "conduction_bottom_at": "zone-boundary point k = (0, 0, 0.5)", "distance_to_the_next_conduction_band_of_its_spin_eV": 0.03, "distance_to_the_conduction_bottom_of_the_other_spin_eV": 0.03, "hole_mass_mₑ": 48, "hole_masses_by_direction_mₑ": {"along [1−10]": 17, "at 2° from the normal to the ab plane": "over 50", "at 27° from the normal to the bc plane": "over 50"}, "hole_density_of_states_mass_mₑ": 11, "effective_density_of_valence_states_at_300_K_per_cm3": 9.8e+20, "valence_top_at": "zone-boundary point k = (0.5, 0, 0)", "distance_to_the_next_valence_band_of_its_spin_eV": 0.57, "distance_to_the_valence_top_of_the_other_spin_eV": 0.49}, "structure": {"cell": {"a": 5.196, "b": 8.997, "c": 11.847, "alpha": 108.26, "beta": 87.58, "gamma": 100.14}, "sites": [["N", "2i", 0.2009, 0.8224, 0.9931], ["H", "2i", 0.0428, 0.3384, 0.1384], ["H", "2i", -0.0237, 0.0804, 0.4497], ["H", "2i", 0.1583, 0.432, 0.8563], ["H", "2i", 0.1569, 0.5881, 0.5517], ["H", "2i", 0.2474, 0.191, 0.636], ["H", "2i", 0.3127, 0.2471, 0.8667], ["H", "2i", 0.4246, 0.7073, 0.7368], ["H", "2i", 0.4732, 0.964, 0.1225], ["Cu", "1a", 0, 0, 0], ["C", "2i", 0.1208, 0.6749, 0.9196], ["C", "2i", 0.1024, 0.0982, 0.2338], ["C", "2i", 0.1679, 0.1512, 0.4508], ["C", "2i", 0.2353, 0.547, 0.9182], ["C", "2i", 0.2608, 0.1774, 0.3454], ["C", "2i", 0.3457, 0.6616, 0.5517], ["C", "2i", 0.3167, 0.2147, 0.5547], ["C", "2i", 0.4048, 0.8444, 0.0658], ["C", "2i", 0.441, 0.6923, 0.4485], ["C", "2i", 0.4407, 0.5673, 0.9971], ["C", "2i", 0.4736, 0.2782, 0.9293], ["C", "2i", 0.4959, 0.7281, 0.6549], ["O", "2i", 0.1007, -0.0017, 0.7682], ["O", "2i", 0.1964, 0.1339, 0.1409], ["Cl", "2i", 0.2524, 0.6107, 0.3187]], "relaxed_in": "r²SCAN+rVV10", "starting_structure": "a measured one from the Crystallography Open Database"}, "ground_state": {"method": "r²SCAN+rVV10", "program": "dft", "energy_above_hull_meV_per_atom": 274, "magnetic_order": "ferromagnetic", "kind_of_order_is_decided_in_this_method": false}, "notes_on_the_results": {"notes": ["Electrons, whose edge lies at the zone-boundary point k = (0, 0, 0.5): 0.81 mₑ at 15° from b, 2.72 at 15° from the normal to the bc plane and 810 normal to the ab plane, with a harmonic mean of 1.87. Their density-of-states mass, that of one band with both spins which would hold as many carriers as all their valleys do, is 2.28 mₑ. At the edge's own wavevector, the next band of its spin lies 1.56 eV higher. Among the states within 0.1 eV of the edge, that vertical distance falls to about 0.03 eV. The other spin's edge lies about 0.03 eV higher.", "Holes, whose edge lies at the zone-boundary point k = (0.5, 0, 0): 17.2 mₑ along [1−10], 250 at 2° from the normal to the ab plane and 1300 at 27° from the normal to the bc plane, with a harmonic mean of 47.7. Their density-of-states mass, that of one band with both spins which would hold as many carriers as all their valleys do, is 11.5 mₑ. At the edge's own wavevector, the next band of its spin lies 0.61 eV lower. Among the states within 0.1 eV of the edge, that vertical distance falls to about 0.57 eV. The other spin's edge lies about 0.49 eV lower.", "HSE06 puts the valence top at zone-boundary point k = (0.5, −0.5, 0.5), so the holes' masses may differ from these.", "The gap of these bands, 1.70 eV, is well under HSE06's, 3.03, but HSE06 can overstate the gaps of such compounds, so either may be the nearer.", "The remaining notes are on the crystal's structure and ground state.", "Its volume ends 6% smaller than in the measured structure from which it began. The calculation leaves out thermal and zero-point expansion.", "The magnetic order is undecided, since the lowest states are too close to rank with confidence."]}, "run_times": {"this_property": ["r²SCAN+rVV10 single point with band energies, 6 runs (49 atoms, 96 k-points, spin-polarised): from 44 s (bands at 2 k-points) to 2.2 min (bands at 320 k-points) on 16 vCPUs (AMD EPYC), summing to 9.0 min.", "BoltzTraP2, band interpolation and Boltzmann transport (49 atoms, 5 bands, 555 irreducible k-points): 8 s on 4 vCPUs (AMD EPYC).", "Together these used 2.4 vCPU-hours."]}}